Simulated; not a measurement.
{"formula": "TiO2", "space_group": "I4_1/amd", "property": "point defect", "of": {"defect": "O vacancy"}, "method": {"name": "DD-RSH-CAM supercell at one k-point, with the atoms relaxed from where r²SCAN left them after a search in PBEsol, and corrected for its size, with r²SCAN's changes of energy in a larger supercell of 144 atoms", "program": "VASP 6.6.1, with our DFT code for the band gap and the permittivities, and pydefect 0.10.1 for the correction", "known_error": "Seven anion vacancies' levels were 0.2 eV from measured ones on average; those tests had no larger supercell and no relaxation in the hybrid."}, "notes": ["Charges from +2 to 0 were calculated, in a supercell of 72 atoms whose images lie 9.6 Å apart. There, at one mean-value k-point, away from Γ, VASP relaxed six defect structures with PBEsol, and then, with r²SCAN, the best at each charge that the defect held. A relaxation stops, often at its first step in the second functional, once it is predicted to gain under 4 meV more in the first or 8 meV in the second, and that gain is counted. One that runs out of steps may have up to 50 meV left. The size correction (after Kumagai and Oba) uses a static permittivity of 27 to 57 by axis.", "The remaining notes are on the crystal's structure and ground state.", "The gap in r²SCAN is typically 20 to 30% too narrow, by our tests."], "caution": "Some of these results are doubtful; see the notes after them.", "structure": {"origin_choice": 2, "cell": {"a": 3.778, "c": 9.583}, "sites": [["Ti", "4a", 0, 0.75, 0.125], ["O", "8e", 0, 0.25, 0.0823]], "relaxed_in": "r²SCAN", "starting_structure": "a measured one from the Crystallography Open Database"}, "values": {"host_band_gap_eV": 4.64, "stable_charges": [2, 0], "further_charges_may_be_stable": true, "transition_levels": [{"charges": "+2/0", "above_valence_band_eV": 4.47, "below_conduction_band_eV": 0.17}]}, "ground_state": {"method": "r²SCAN", "program": "our DFT code", "energy_above_hull_meV_per_atom": 0, "magnetic_order": "none"}, "notes_on_the_results": {"notes": ["VASP then relaxed the perfect cell and two of the defect's structures in DD-RSH-CAM, on the same lattice. The perfect cell's atoms moved by up to 0.02 Å, which gained 0.13 eV, and the defect's structures were given the same moves beforehand. The valence-band top is the perfect cell's highest level, moved by r²SCAN's step from its k-point to the true top. The gap of 4.64 eV is DD-RSH-CAM's by our DFT code on r²SCAN's structure, plus the 0.07 eV by which relaxing widened it at the cell's k-point. DD-RSH-CAM's share of exact exchange falls from 100% at short range to 17% at long range, which is the inverse of the crystal's electronic permittivity, and is half way between at 0.3 Å. Where a band edge is made of d levels whose shell isn't full, DD-RSH-CAM's gap can be far too wide: by 1 to 3 eV in the monoxides from MnO to NiO (Liu et al., 2020, J. Phys.: Condens. Matter 32, 015502). In our tests it is 0.7 eV too wide in TiO₂, whose shell is empty, and in LiCoO₂, whose cobalt has no moment, it is 6.5 eV where HSE06 gives 4.2.", "With r²SCAN, VASP also relaxed the states that are stable or nearly so in a larger supercell, of 144 atoms whose images lie 12.2 Å apart, and corrected them likewise. That changed their energies by +0.14 eV at +2 and −0.04 eV at 0. DD-RSH-CAM wasn't run in that cell, and its energies at those charges are given the same changes.", "As the Fermi level rises through the gap, the defect's charge goes from +2 to 0. (+2/0) lies 4.47 eV above the valence-band top and 0.17 eV below the conduction-band bottom. It takes more than one electron at once (negative U), and there the charge +1 lies 0.15 eV higher by a hydrogen-like estimate. No negative state was found to be stable in the gap.", "Counting from the valence-band top, the study from r²SCAN's energies, in HSE06's gap of 3.6 eV, has (+2/0) at 3.58 eV. That puts (+2/0) 0.06 eV below HSE06's conduction-band bottom.", "At a charge of +2, its 3 nearest Ti (at first 1.94 to 1.97 Å away) move about 0.25 Å outwards. At a charge of 0, its 3 nearest Ti (at first 1.94 to 1.97 Å away) move about 0.05 Å outwards.", "The defect's own relaxation in DD-RSH-CAM gained 0.10 eV at +2 and 0.08 eV at 0.", "No run was made at a negative charge, since the search stops where PBEsol shows no level of the defect's own for more electrons, so such a state isn't ruled out."]}, "run_times": {"this_property": ["Our DFT code, r²SCAN DFPT permittivity and Born charges with their ground state (6 atoms, 200 k-points, further k-points of its own for the field's response): 10 s on 4 vCPUs (AMD EPYC).", "Our DFT code, RPA@r²SCAN dielectric matrix at one q-point with its ground state (6 atoms, 9 k-points, 614 empty bands, 150 eV screening cutoff): 5 s on 4 vCPUs (AMD EPYC).", "Our DFT code, DD-RSH-CAM single point (6 atoms, 147 k-points): 11 s on 16 vCPUs (AMD EPYC).", "Our DFT code, DD-RSH-CAM's screened stand-in single point with band energies (6 atoms, 147 k-points, bands at 5 k-points): 33 s on 16 vCPUs (AMD EPYC).", "Our DFT code, r²SCAN single point (6 atoms, 147 k-points): 3 s on 4 vCPUs (AMD EPYC).", "Our DFT code, HSE06 single point with band energies (6 atoms, 147 k-points, bands at 5 k-points): 23 s on 16 vCPUs (AMD EPYC).", "Our DFT code, r²SCAN single point with band energies (6 atoms, 243 k-points, bands at 4 k-points): 7 s on 4 vCPUs (AMD EPYC).", "Our DFT code, r²SCAN DFPT Γ-point phonons, permittivity and Born charges with their ground state (6 atoms, 200 k-points, further k-points of its own for the field's response): 23 s on 4 vCPUs (Intel Xeon).", "pydefect, finite-size charge corrections, 8 runs: 2 to 3 s each on 4 vCPUs (AMD EPYC), summing to 18 s.", "Its runs, timed or not, include those on the perfect crystal, and the semilocal search for the defect's structures."]}}